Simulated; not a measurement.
{"formula": "Gd(TeO3)F", "space_group": "P2_1/m", "property": "magnetic ground state among collinear orders", "method": {"name": "r²SCAN", "program": "dft", "known_error": "On compounds whose moments are Gd's in our tests, it told rightly whether a magnet has a net moment or is an antiferromagnet in 74 of 88, and gave a net moment to 14 of the 68 antiferromagnets. Its competing phases and elements may have used any of our builds. Put on one zero, their energies agreed within 0.13 meV per atom in nine of ten, but about one magnetic run in fifty ended in another state."}, "notes": ["The moments are spins alone, and a site's is that within a sphere whose radius is about 0.4 of its atom's shortest bond.", "The values with spin–orbit coupling rest on a further run, with no atom moved and the spins started along c. All the others leave it out.", "The gap in r²SCAN is typically 20 to 30% too narrow, by our tests."], "caution": "Some of these results are doubtful; see the notes after them.", "structure": {"cell": {"a": 4.505, "b": 7.191, "c": 6.82, "beta": 94.78}, "sites": [["Gd", "2e", 0.0432, 0.25, 0.1241], ["Te", "2e", 0.7882, 0.25, 0.6399], ["O", "2e", 0.076, 0.25, 0.4631], ["O", "4f", 0.0608, 0.5692, 0.1794], ["F", "2e", 0.5426, 0.25, 0.1358]], "relaxed_in": "r²SCAN", "starting_structure": "a calculated one, made by putting other elements into a structure from the Materials Project or the Crystallography Open Database and relaxing it with the learned potential PET-OMat"}, "values": {"magnetic_order": "ferromagnetic", "kind_of_order_is_decided_in_this_method": false, "net_moment_μB_per_formula_unit": 7.0, "magnetisation_T": 0.74, "site_moments_μB": {"Gd": 6.85}, "with_spin_orbit": {"sizes_of_spin_moments_μB": {"Gd": 6.82}, "net_spin_moment_μB_per_formula_unit": 6.97}, "without_it_on_the_same_k_points": {"sizes_of_spin_moments_μB": {"Gd": 6.85}, "net_spin_moment_μB_per_formula_unit": 7.0}, "list_of_orders": [{"order": "spins opposed in none of the Gd–Gd pairs at 3.98 Å, all at 4.51 Å, all at 6.30 Å and all at 6.82 Å", "energy_meV_per_magnetic_atom": -0.2}, {"order": "spins opposed in half of the Gd–Gd pairs at 3.98 Å, all at 4.51 Å, half at 6.30 Å and none at 6.82 Å", "energy_meV_per_magnetic_atom": -0.1}, {"order": "spins opposed in none of the Gd–Gd pairs at 3.98 Å, all at 4.51 Å, none at 6.30 Å and none at 6.82 Å", "energy_meV_per_magnetic_atom": -0.1}, {"order": "spins opposed in half of the Gd–Gd pairs at 3.98 Å, all at 4.51 Å, half at 6.30 Å and all at 6.82 Å", "energy_meV_per_magnetic_atom": -0.1}, {"order": "parallel spins", "energy_meV_per_magnetic_atom": 0}]}, "ground_state": {"method": "r²SCAN", "program": "dft", "energy_above_hull_meV_per_atom": 37}, "notes_on_the_results": {"notes": ["By their coarse meshes of k-points, the list's energies can be several meV off.", "The lowest orders that were compared lie within 1 meV per magnetic atom of each other, so in this method the crystal would order only below about 10 K, if at all, unless other pairs of spins couple more strongly.", "The magnetic order is undecided, since the lowest states are too close to rank with confidence. One of them has opposed spins and no net moment, and the values are for another. The pairs that F bridges at over 140° are Gd–F–Gd at 4.51 Å (176°).", "This is the lowest state found from 12 collinear starts. The list's distances and energies, per Gd, are from rougher runs with fewer k-points, on the structure relaxed from parallel spins. The differences below zero are too small for those runs to tell, and the lowest had no final run. The list leaves out further states, from −0.1 up."]}}